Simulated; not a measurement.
{"formula": "CaF2", "space_group": "Fm-3m", "property": "effective masses", "method": {"name": "r²SCAN without spin–orbit coupling or phonons, as the bare bands' conductivity masses, averaged over each edge's carriers at 300 K", "program": "The DFT code and BoltzTraP2 26.3.1", "known_error": "In our tests against HSE06 with spin–orbit coupling, r²SCAN's mean masses were 8% off for the electrons of 12 semiconductors and 13% off for the holes of nine, which were mostly too light."}, "notes": ["The distance to the next band is the least at one k-point, among the states within 0.1 eV of the edge.", "The remaining notes are on the crystal's structure and ground state.", "The gap of a halide in r²SCAN is typically 25 to 35% too narrow, by our tests."], "caution": "The crystal's structure or ground state is in some doubt; see the notes after the results.", "structure": {"cell": {"a": 5.439}, "sites": [["Ca", "4a", 0, 0, 0], ["F", "8c", 0.25, 0.25, 0.25]], "relaxed_in": "r²SCAN", "starting_structure": "a calculated one from the Open Quantum Materials Database"}, "values": {"electron_mass_mₑ": 0.57, "electron_density_of_states_mass_mₑ": 0.57, "effective_density_of_conduction_states_at_300_K_per_cm3": 1.1e+19, "conduction_bottom_at": "Γ", "distance_to_the_next_conduction_band_eV": 1.9, "hole_mass_mₑ": 2.1, "hole_density_of_states_mass_mₑ": 7.5, "effective_density_of_valence_states_at_300_K_per_cm3": 5.1e+20, "valence_top_at": "X", "distance_to_the_next_valence_band_eV": 0.17}, "ground_state": {"method": "r²SCAN", "program": "dft", "energy_above_hull_meV_per_atom": 0, "magnetic_order": "none"}, "notes_on_the_results": {"notes": ["The remaining notes are on the crystal's structure and ground state.", "The crystal's relaxation began in space group Pa-3 with 12 atoms in the primitive cell, and ended within 0.03 Å of the higher symmetry of space group Fm-3m.", "Only estimates put some other structures of this formula higher, so one may still be lower. They rest partly on a stored DFT result in the DFT code's r²SCAN+rVV10, shifted by a fit to the scale of the DFT code's r²SCAN, and partly on a structure that a learned potential relaxed, and DFT didn't."]}, "run_times": {"this_property": ["r²SCAN single point with band energies, 5 runs (3 atoms, 6×6×6 k-mesh): from 5 s (bands at 56 k-points) to 6 s (bands at 320 k-points) on 4 vCPUs (AMD EPYC), summing to 27 s.", "BoltzTraP2, band interpolation and Boltzmann transport (3 atoms, 4 bands, 539 irreducible k-points): 11 s on 4 vCPUs (AMD EPYC).", "Together these used 2.5 vCPU-minutes."]}}